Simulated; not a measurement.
{"material": "amorphous Si₈₈B₁₂ oxynitride with 84% N", "family": "silicate glasses and oxynitrides", "design": {"base": "Si", "second": "B", "second_percent": 12, "third": null, "third_percent": 0, "fourth": null, "fourth_percent": 0, "nitrogen": 84}, "nominal_atomic_percent": {"B": 5.07, "N": 48.5, "O": 9.24, "Si": 37.19}, "method": "One cell of this glass, which learned potentials quenched from the melt and DFT then relaxed. One cell's values scatter about the glass's. Springs kept the hot anions from pairing. So fast a quench leaves more disorder than a real glass has, and the composition may really crystallise or unmix. VASP then calculated the cells in r²SCAN+rVV10 at one k-point, without spin. A cell counts as relaxed if no force is over 0.15 eV/Å. A learned potential proposes how the ions follow a strain or a field, and directions in which it slides are pinned. That can leave one cell's modulus a fifth too high. The moduli are Voigt's averages, an upper bound. Neighbours are counted within 1.32 times the cation's usual distance to its three nearest anions, and their means are over the cations. The mean bond length averages each kind of bond's median. The formation energy is from the elements' crystals and molecules, whose runs had their own cutoff and k-meshes, with no correction. The electrons' responses are plain r²SCAN's. The spectrum is of independent electrons on a finer mesh, with the empty bands raised by HSE06's shift. Tauc's line is fitted where α is 30,000 to 200,000 per cm, and no gap is given where it ends well below the cells' lowest transitions. The index is at 633 nm, from ε∞ in a finite field, with that spectrum's dispersion.", "check_against_measurements": {"summary": "Against measurements on dense films and bulk glasses of oxides and oxynitrides, this method's mean error, and its root-mean-square error in a change, were: density 1% low and 5% (45 cases); Young's modulus 18% low and 21% (29 cases); index 1% high and 3% (34 cases); dielectric constant κ 3% low and 37% (76 cases); Tauc gap 13% low and 23% (31 cases, and 1 with no value). Over amorphous materials of all sorts, they were 1% high and 2% for 50 bond lengths, and 1% high and 13% for 53 coordination numbers. No formation energy or thermal conductivity was compared.", "properties": {"density": {"bar": "met", "least_change_taken_as_resolved": "12%"}, "Young's modulus": {"bar": "missed, with an error in a change of 21% (23% among films), against a bar of 11% and 64% for predicting no change", "least_change_taken_as_resolved": "26%"}, "refractive index": {"bar": "missed, with an error in a change of 4.1% among films, against a bar of 3.5% and 19% for predicting no change", "least_change_taken_as_resolved": "7%"}, "dielectric constant κ": {"bar": "missed, with an error in a change of 37% (45% among films), against a bar of 15% and 90% for predicting no change", "least_change_taken_as_resolved": "45%"}, "Tauc gap": {"bar": "missed, with an error in a change of 23%, against a bar of 9% and 39% for predicting no change", "least_change_taken_as_resolved": "26%"}, "mean bond length": {"bar": "missed, with an error in a change of 2.7% among films, against a bar of 2% and 22% for predicting no change", "least_change_taken_as_resolved": "4%"}, "mean coordination number": {"bar": "missed, with an error in a change of 13% (15% among films), against a bar of 10% and 69% for predicting no change", "least_change_taken_as_resolved": "17%"}}}, "atoms_in_the_cell": {"B": 5, "N": 47, "O": 9, "Si": 36}, "density_g_per_cm3": 2.793, "youngs_modulus_gpa": 200.259, "mean_coordination": 3.878, "mean_bond_length_angstrom": 1.697, "formation_energy_ev_per_atom": -1.249, "static_dielectric_constant": 7.415, "refractive_index": 1.933, "tauc_gap_ev": 4.141, "bulk_modulus_gpa": 137.995, "shear_modulus_gpa": 79.586, "electronic_dielectric_constant": 3.635, "hse06_gap_between_levels_at_gamma_ev": 4.314, "failures": [], "structure_from_the_learned_potential": {"cubic_cell_side_angstrom": 10.365, "positions_angstrom": {"B": [[0.038, 9.794, 9.955], [0.802, 4.959, 2.206], [3.151, 2.521, 8.12], [5.256, 9.075, 6.783], [2.711, 6.405, 4.887]], "N": [[0.061, 9.107, 8.644], [5.092, 9.097, 5.496], [2.824, 3.023, 6.761], [10.179, 5.258, 1.204], [0.388, 1.607, 1.75], [1.731, 6.093, 5.963], [2.898, 7.625, 4.083], [5.469, 6.76, 2.575], [0.166, 2.79, 6.46], [8.167, 2.9, 0.255], [7.693, 8.906, 8.68], [7.155, 5.316, 0.611], [3.045, 0.606, 2.143], [3.442, 5.132, 4.728], [0.295, 4.987, 8.761], [2.808, 3.471, 9.25], [8.606, 0.987, 7.464], [7.794, 4.79, 8.076], [3.302, 7.909, 1.336], [0.854, 4.059, 3.379], [9.351, 2.161, 4.045], [2.174, 5.41, 2.11], [4.283, 5.375, 0.333], [10.319, 7.601, 4.528], [5.266, 9.207, 8.114], [5.689, 3.521, 9.271], [7.106, 0.678, 4.852], [5.425, 9.635, 2.786], [6.71, 0.99, 9.553], [9.569, 6.988, 7.326], [8.236, 6.69, 2.709], [7.533, 0.99, 2.07], [6.497, 5.342, 4.973], [1.757, 1.752, 4.344], [1.098, 9.574, 0.549], [8.614, 9.516, 3.135], [1.252, 0.764, 7.214], [9.35, 5.058, 5.877], [9.276, 0.305, 10.151], [7.783, 3.115, 5.921], [4.064, 5.32, 7.67], [3.955, 1.386, 8.529], [4.714, 9.775, 0.049], [2.632, 9.159, 8.763], [0.189, 2.31, 9.255], [1.799, 6.815, 10.112], [9.232, 7.009, 10.086]], "O": [[5.293, 1.782, 1.261], [5.983, 1.646, 7.077], [7.115, 8.881, 0.747], [3.529, 3.145, 2.934], [5.736, 7.265, 9.937], [1.593, 8.913, 6.072], [7.441, 7.767, 4.695], [1.122, 9.652, 3.327], [4.449, 1.177, 4.46]], "Si": [[6.779, 6.493, 3.818], [7.27, 4.172, 9.652], [4.028, 10.081, 8.891], [8.798, 7.947, 3.787], [3.261, 1.66, 3.505], [7.384, 4.739, 6.183], [7.379, 1.549, 6.307], [1.385, 0.14, 1.935], [8.289, 0.858, 3.608], [6.875, 1.797, 0.748], [3.081, 4.827, 6.446], [1.402, 9.469, 7.603], [9.338, 5.34, 7.699], [9.352, 3.329, 5.381], [5.606, 1.93, 8.622], [7.219, 9.647, 2.105], [9.649, 1.89, 0.335], [5.701, 6.234, 0.834], [4.201, 7.942, 2.811], [4.244, 4.602, 9.142], [6.165, 8.797, 9.655], [2.945, 6.261, 0.897], [0.298, 6.1, 10.117], [2.654, 4.41, 3.41], [0.474, 2.409, 3.284], [1.646, 1.989, 6.038], [0.06, 6.522, 5.864], [8.073, 0.172, 8.898], [8.606, 6.106, 1.16], [1.433, 8.539, 4.466], [9.112, 7.989, 8.639], [5.546, 10.322, 4.494], [1.182, 3.624, 9.042], [4.58, 0.298, 1.457], [10.175, 1.617, 7.663], [2.291, 8.459, 10.336]]}}, "structure_relaxed_by_dft": {"cubic_cell_side_angstrom": 10.354, "positions_angstrom": {"B": [[0.057, 9.789, 9.927], [0.816, 4.953, 2.21], [3.148, 2.511, 8.328], [5.26, 9.021, 6.77], [2.708, 6.427, 4.909]], "N": [[0.069, 9.059, 8.636], [5.093, 9.066, 5.483], [2.436, 3.106, 7.101], [10.2, 5.212, 1.179], [0.427, 1.624, 1.71], [1.71, 6.154, 6.006], [2.919, 7.627, 4.092], [5.498, 6.774, 2.588], [0.048, 2.724, 6.384], [8.189, 2.897, 0.204], [7.688, 8.883, 8.697], [7.17, 5.301, 0.615], [3.055, 0.62, 2.149], [3.395, 5.112, 4.813], [0.355, 4.986, 8.642], [2.834, 3.432, 9.436], [8.538, 0.972, 7.424], [7.788, 4.767, 8.042], [3.318, 7.906, 1.348], [0.849, 4.058, 3.393], [9.323, 2.173, 3.968], [2.181, 5.435, 2.169], [4.306, 5.358, 0.414], [10.325, 7.614, 4.506], [5.269, 9.182, 8.099], [5.697, 3.51, 9.279], [7.097, 0.676, 4.817], [5.417, 9.629, 2.783], [6.708, 0.986, 9.535], [9.494, 6.987, 7.279], [8.259, 6.667, 2.699], [7.522, 0.98, 2.037], [6.431, 5.404, 5.024], [1.772, 1.78, 4.365], [1.105, 9.552, 0.545], [8.622, 9.51, 3.102], [1.178, 0.714, 7.169], [9.336, 5.059, 5.829], [9.312, 0.348, 10.089], [7.725, 3.132, 5.836], [4.011, 5.306, 7.769], [3.973, 1.371, 8.512], [4.724, 9.757, 0.05], [2.631, 9.143, 8.75], [0.228, 2.363, 9.137], [1.826, 6.777, 10.119], [9.245, 6.924, 10.03]], "O": [[5.301, 1.79, 1.242], [5.959, 1.682, 7.046], [7.112, 8.846, 0.752], [3.537, 3.158, 2.968], [5.728, 7.233, 9.934], [1.616, 8.889, 6.058], [7.47, 7.77, 4.679], [1.139, 9.671, 3.324], [4.44, 1.163, 4.484]], "Si": [[6.786, 6.49, 3.829], [7.276, 4.17, 9.634], [4.033, 10.054, 8.881], [8.815, 7.945, 3.749], [3.266, 1.665, 3.517], [7.342, 4.741, 6.192], [7.349, 1.563, 6.264], [1.4, 0.151, 1.912], [8.276, 0.861, 3.567], [6.891, 1.808, 0.722], [2.981, 4.938, 6.553], [1.395, 9.437, 7.59], [9.335, 5.328, 7.666], [9.297, 3.343, 5.299], [5.616, 1.927, 8.608], [7.214, 9.632, 2.095], [9.717, 1.95, 0.242], [5.724, 6.221, 0.862], [4.223, 7.944, 2.816], [4.22, 4.55, 9.243], [6.158, 8.765, 9.651], [2.96, 6.249, 0.939], [0.34, 6.015, 10.052], [2.652, 4.416, 3.454], [0.482, 2.407, 3.255], [1.539, 1.967, 6.051], [0.028, 6.544, 5.847], [8.065, 0.166, 8.877], [8.635, 6.067, 1.146], [1.451, 8.543, 4.455], [9.098, 7.959, 8.625], [5.547, 10.302, 4.49], [1.311, 3.6, 8.673], [4.582, 0.316, 1.446], [10.103, 1.591, 7.64], [2.299, 8.428, 10.325]]}}, "run_times": ["melt and quench on the learned potential PET-MAD-S 1.6 (with VASP's single points, to correct its pressure), 6 runs (97 atoms): 4,244 to 4,569 s each on 4 vCPUs (Intel Xeon).", "r²SCAN+rVV10 relaxation in VASP, 6 runs (97 atoms): 180 to 507 s each on 16 vCPUs (AMD EPYC, Intel Xeon).", "r²SCAN response to a field in VASP, 4 runs (97 atoms): 444 to 720 s each on 16 vCPUs (AMD EPYC, Intel Xeon).", "r²SCAN+rVV10 force constants in VASP, 4 runs (97 atoms): 368 to 619 s each on 16 vCPUs (AMD EPYC).", "r²SCAN+rVV10 elastic constants in VASP, 6 runs (97 atoms): 408 to 683 s each on 16 vCPUs (AMD EPYC, Intel Xeon).", "HSE06 levels in VASP, 4 runs (97 atoms): 65 to 130 s each on 16 vCPUs (AMD EPYC, Intel Xeon).", "r²SCAN optical spectrum in VASP, 4 runs (97 atoms): 202 to 447 s each on 16 vCPUs (AMD EPYC, Intel Xeon)."]}